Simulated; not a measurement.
{"formula": "K6Na15Tl18H", "space_group": "Pm-3", "property": "electric field gradients and quadrupole couplings", "method": {"name": "r²SCAN", "program": "dft", "known_error": "In our tests on 74 crystals, 83 quadrupole couplings of various elements lay typically 10% from the measured ones, and within 25% four times in five, though small ones can be far off."}, "notes": ["The gradients are for atoms at rest. Vzz is the tensor's principal value of largest size. A coupling is the size of eQVzz/h, for the isotope's tabulated quadrupole moment Q (Stone, IAEA, INDC(NDS)-0833, 2021). A site's number counts its element's sites in the structure's order.", "Spin–orbit coupling is left out, which can move the gradients at and beside Tl. In our tests it moved some heavy elements' by next to nothing, and Bi's in Bi₂Se₃ by over half.", "We haven't compared a gradient at Tl1 and Tl2 with measurement, so the known error doesn't cover it.", "Our tests had no ²H.", "The remaining notes are on the crystal's structure and ground state.", "With spin–orbit coupling a gap in r²SCAN is usually too narrow, so it needn't be nearer the real one than the gap without."], "caution": "The crystal's structure or ground state is in some doubt; see the notes after the results.", "values": {"sites": {"K": {"Vzz_1e21_V_per_m2": -2.05, "asymmetry": 0.09, "isotope": "39K", "quadrupole_coupling_size_MHz": 2.98, "highest_NQR_line_MHz": 1.49}, "Na1": {"Vzz_1e21_V_per_m2": 0.0}, "Na2": {"Vzz_1e21_V_per_m2": -0.52, "asymmetry": 0.62, "Vzz_axis": "along ⟨100⟩", "isotope": "23Na", "quadrupole_coupling_size_MHz": 1.32, "highest_NQR_line_MHz": 0.699}, "Na3": {"Vzz_1e21_V_per_m2": -1.27, "asymmetry": 0.0, "Vzz_axis": "along ⟨111⟩", "isotope": "23Na", "quadrupole_coupling_size_MHz": 3.19, "highest_NQR_line_MHz": 1.6}, "Tl1": {"Vzz_1e21_V_per_m2": 1.1, "asymmetry": 0.69}, "Tl2": {"Vzz_1e21_V_per_m2": -10.3, "asymmetry": 0.58}, "H": {"Vzz_1e21_V_per_m2": 0.0}}}, "structure": {"cell": {"a": 10.663}, "sites": [["K", "6f", 0.1855, 0, 0.5], ["Na", "1a", 0, 0, 0], ["Na", "6g", 0.3273, 0.5, 0], ["Na", "8i", 0.2796, 0.2796, 0.2796], ["Tl", "6h", 0.2748, 0.5, 0.5], ["Tl", "12j", 0, 0.1552, 0.2533], ["H", "1b", 0.5, 0.5, 0.5]], "relaxed_in": "r²SCAN", "starting_structure": "a calculated one from the Materials Project"}, "ground_state": {"method": "r²SCAN", "program": "dft", "energy_above_hull_meV_per_atom": 33, "magnetic_order": "none"}, "notes_on_the_results": {"notes": ["The remaining notes are on the crystal's structure and ground state.", "In r²SCAN, a gap as narrow as this crystal's is often half the real one, or less.", "Spin–orbit coupling takes the ground state's density of states at the Fermi level from 0.00 to 0.06 per eV per atom."]}, "run_times": {"this_property": ["r²SCAN single point with electric field gradients (40 atoms, 32 k-points): 10 s on 16 vCPUs (AMD EPYC)."]}}